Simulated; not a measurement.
{"formula": "Sc2O2(SeO3)", "space_group": "P2_1/c", "property": "Seebeck coefficient against doping and temperature", "of": {"carriers": "electrons"}, "method": {"name": "Boltzmann equation at a constant relaxation time, on HSE06's bands with spin–orbit coupling, as our own script fitted them to its levels and r²SCAN's", "program": "The DFT code and BoltzTraP2 26.3.1", "known_error": "In our only tests with gaps over 1 eV in r²SCAN, on three oxides and TiCoSb, whose gaps reach 2.2 eV, it fell short of all 14 measured coefficients, typically by a third. Our checks add no k-points between the lines that a note describes, so a value can occasionally be off by several times what they show, above all where many bands cross near an edge, as in a supercell."}, "notes": ["Each mass is that of one parabolic band with as many electrons and the same conductivity or Seebeck coefficient.", "The values without an axis are for grains of all orientations side by side. In so low a symmetry the axes are the conductivity's principal ones, which are found anew at each doping and temperature.", "While one sign of carrier conducts, the coefficient depends on how the relaxation time changes with energy, and not on its length. The second set of values has scattering in proportion to the density of states, which in doped crystals missed measurements by more, nearly always falling short, and sometimes had the wrong sign.", "The highest power factor is sought among the dopings of 10¹⁷ to 10²¹ per cm³ that give the coefficient the carriers' own sign, and leave the Fermi level within 0.5 eV of the gap.", "Doping only moves the Fermi level in the static crystal's bands, which is crude at 10²¹ per cm³. Phonon drag and polarons are left out, and whether the crystal can be so doped or so heated isn't calculated.", "The remaining notes are on the crystal's structure and ground state.", "The gap in r²SCAN is typically 20 to 30% too narrow, by our tests."], "structure": {"cell": {"a": 7.9, "b": 5.277, "c": 11.22, "beta": 113.14}, "sites": [["Sc", "4e", 0.0191, 0.0453, 0.1503], ["Sc", "4e", 0.1984, 0.0199, 0.4989], ["Se", "4e", 0.4047, 0.109, 0.8346], ["O", "4e", 0.0365, 0.7498, 0.5323], ["O", "4e", 0.1118, 0.6386, 0.8209], ["O", "4e", 0.2584, 0.1394, 0.9145], ["O", "4e", 0.2672, 0.2341, 0.6867], ["O", "4e", 0.4531, 0.6473, 0.1008]], "relaxed_in": "r²SCAN", "starting_structure": "a calculated one from the Materials Cloud three-dimensional crystals database, as copied in the data set Massive Atomic Diversity"}, "values": {"net_doping_per_cm3": [1e+18, 1e+19, 1e+20, 1e+21], "seebeck_coefficient_microvolt_per_K": {"300 K": [-571, -374, -188, -56], "600 K": [-667, -469, -275, -103], "900 K": [-721, -523, -326, -141]}, "seebeck_coefficient_with_scattering_by_density_of_states_microvolt_per_K": {"300 K": [-515, -318, -133, 1], "600 K": [-602, -404, -209, -36], "900 K": [-657, -459, -262, -78]}, "seebeck_coefficient_by_axis_microvolt_per_K": {"best conducting": {"300 K": [-576, -379, -193, -62], "600 K": [-674, -476, -282, -108], "900 K": [-726, -528, -331, -145]}, "second": {"300 K": [-564, -367, -180, -43], "600 K": [-652, -454, -260, -85], "900 K": [-704, -506, -309, -124]}, "third": {"300 K": [-568, -371, -184, -54], "600 K": [-666, -468, -274, -110], "900 K": [-727, -529, -333, -154]}}, "conductivity_over_relaxation_time_1e18_per_ohm_m_s": {"300 K": [0.016, 0.16, 1.5, 11], "600 K": [0.012, 0.12, 1.2, 8.5], "900 K": [0.0086, 0.086, 0.83, 6.5]}, "conductivity_over_relaxation_time_by_axis_1e18_per_ohm_m_s": {"best conducting": {"300 K": [0.027, 0.26, 2.6, 21], "600 K": [0.021, 0.21, 2.0, 16], "900 K": [0.015, 0.15, 1.5, 12]}, "second": {"300 K": [0.014, 0.14, 1.4, 8.3], "600 K": [0.01, 0.1, 0.95, 6.2], "900 K": [0.0066, 0.066, 0.63, 4.6]}, "third": {"300 K": [0.0071, 0.071, 0.68, 4.5], "600 K": [0.0052, 0.052, 0.5, 3.6], "900 K": [0.0038, 0.038, 0.37, 2.9]}}, "fermi_level_above_the_conduction_band_bottom_eV": {"300 K": [-0.11, -0.05, 0.03, 0.16], "600 K": [-0.28, -0.16, -0.04, 0.12], "900 K": [-0.48, -0.31, -0.12, 0.08]}, "conductivity_mass_in_electron_masses": {"300 K": [1.8, 1.8, 1.8, 2.5], "600 K": [2.3, 2.3, 2.4, 3.3], "900 K": [3.3, 3.3, 3.4, 4.3]}, "seebeck_mass_in_electron_masses": {"300 K": [1.8, 1.8, 1.9, 1.9], "600 K": [1.9, 1.9, 1.9, 1.9], "900 K": [1.9, 1.9, 1.9, 1.9]}, "highest_power_factor_over_relaxation_time_1e10_W_per_m_K2_s": {"300 K": 5.8, "600 K": 12, "900 K": 14}, "doping_at_that_power_factor_per_cm3": {"300 K": 2e+20, "600 K": 4e+20, "900 K": 6e+20}, "seebeck_coefficient_at_that_power_factor_microvolt_per_K": {"300 K": -136, "600 K": -170, "900 K": -185}, "gap_of_these_bands_eV": 5.82}, "ground_state": {"method": "r²SCAN", "program": "dft", "energy_above_hull_meV_per_atom": 0, "magnetic_order": "none"}, "notes_on_the_results": {"notes": ["The bands are r²SCAN's, corrected by a fit to HSE06's own levels at 36 k-points. Near the edges the fit misses a point that is left out of it by about 4 meV, on average.", "The bands have a gap of 5.82 eV, against a gap of 4.69 eV in r²SCAN with spin–orbit coupling.", "Within 0.3 eV of their bottom, the conduction bands have minima at Γ (one valley) and at the zone-boundary point k = (0.5, 0.5, 0) (one valley, 0.26 eV higher). Here k is in the reciprocal axes of the conventional cell. Valleys with a barrier of under 15 meV between them count as one. Where two bands cross, the interpolation can make the crossing look like a valley.", "The sums count the calculated bands' states within 1.2 eV of the band edges, with BoltzTraP2's limit on the Fermi function's argument (fd._FD_XMAX) set to 60. For the second set, our script finds the mean squared velocity at each energy in bins of 0.005 meV, on up to eight randomly shifted k-meshes.", "BoltzTraP2 interpolated the bands from 289 k-points that symmetry leaves distinct, and misses further points near the edges by about 1 meV. The crystal's lattice planes lie up to 10.3 Å apart, so each k-point near a band edge was put on a line of 12 across the zone, at right angles to those planes. As a check, the sums were repeated with lines of half as many, and with a Fourier series that is smoother from one line to the next, each time with other random shifts. That changes the given tables of Seebeck coefficients and conductivities by 5% or less, with a coefficient's size taken as at least 86 μV/K and at most 500."]}, "run_times": {"this_property": ["r²SCAN+SOC single point with band energies, 5 runs (32 atoms, 24 k-points): from 23 s (bands at 6 k-points) to 83 s (bands at 50 k-points) on 16 vCPUs (AMD EPYC), summing to 4.3 min.", "Gaussian-process model of a hybrid's correction to the bands, 3 runs: 1 to 2 s each on 4 vCPUs (AMD EPYC), summing to 4 s.", "HSE06+SOC single point with band energies, 5 runs (32 atoms, 12 k-points, bands at 6 k-points, light settings): 99 s to 2.2 min each on 32 vCPUs (AMD EPYC), summing to 10 min.", "r²SCAN+SOC single point with band energies, 4 runs (32 atoms, 24 k-points): from 51 s to 2.7 min (both of those: bands at 49 k-points) on 16 vCPUs (Intel Xeon), summing to 8.2 min.", "BoltzTraP2, band interpolation and Boltzmann transport, 3 runs (32 atoms, 31 bands): from 40 s to 54 s (both of those: 289 irreducible k-points) on 4 vCPUs (AMD EPYC), summing to 2.5 min.", "BoltzTraP2, band interpolation and search for valleys (32 atoms, 31 bands, 98 irreducible k-points): 3 s on 4 vCPUs (AMD EPYC).", "Together these used 9.0 vCPU-hours."]}}